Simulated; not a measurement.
{"formula": "Rb6Au4F", "space_group": "P4/mnc", "property": "relaxed structure and formation energy", "method": {"name": "r²SCAN", "program": "our DFT code", "known_error": "On alloys and other crystals with few anions or none in our tests, it missed measured formation enthalpies by 0.05 eV per atom and volumes by 1.5% on average. Its competing phases and elements may have used any of our builds. Put on one zero, their energies agreed within 0.13 meV per atom in nine of ten, but about one magnetic run in fifty ended in another state."}, "notes": ["A learned potential took the relaxation's first steps, and DFT finished it. No distortion of lower symmetry was looked for, except any that an order of spins or orbitals brings, so the crystal may be unstable against one.", "The values with spin–orbit coupling rest on a further run, with no atom moved. All the others leave it out. In our tests on six compounds, our DFT code and VASP differed by 0.01 eV per atom on average in the coupling's effect on the formation energy.", "The hull is built from a list of measured and predicted phases of these elements, in the same method. Most of those were relaxed by a learned potential and then loosely by DFT, which in a few left the potential's cell as it was.", "In our tests the cohesive energies of 22 transition metals missed by 0.4 eV per atom on average, and a compound carries its elements' errors in proportion.", "The states at the Fermi level are averaged over about 0.1 eV.", "A label such as Rb1 counts that element's sites, in the structure's order.", "The formation energy is relative to bcc Rb, fcc Au and F₂ molecules.", "Our list of phases has no other structure of this formula, so none was compared."], "structure": {"cell": {"a": 8.788, "c": 10.109}, "sites": [["Rb", "4e", 0, 0, 0.2637], ["Rb", "8h", 0.1411, 0.299, 0], ["Au", "8g", 0.1149, 0.6149, 0.25], ["F", "2a", 0, 0, 0]], "relaxed_in": "r²SCAN", "before_relaxation": {"source": "a calculated one from the Alexandria database", "space_group": "P4/mnc", "cell": {"a": 8.936, "c": 10.393}, "sites": [["Rb", "4e", 0, 0, 0.2608], ["Rb", "8h", 0.1421, 0.3013, 0], ["Au", "8g", 0.1152, 0.6152, 0.25], ["F", "2a", 0, 0, 0]]}}, "values": {"formation_energy_eV_per_atom": -0.756, "energy_above_hull_meV_per_atom": 11, "cohesive_energy_eV_per_atom": 2.49, "band_gap_eV": 0.0, "states_at_fermi_level_per_eV_per_atom": 0.35, "unenhanced_sommerfeld_coefficient_mJ_per_K2_per_mol_of_atoms": 0.82, "density_g_per_cm3": 5.61, "volume_Å3_per_atom": 35.49, "magnetic_order": "none", "formation_energy_with_spin_orbit_eV_per_atom": -0.723, "band_gap_with_spin_orbit_eV": 0.0, "states_at_fermi_level_with_spin_orbit_per_eV_per_atom": 0.36, "dimensions_of_bonding": 3, "is_polar": false, "nearest_neighbours_Å": {"Rb–F": 2.67, "Au–Au": 2.86}, "neighbours": {"Rb1": "1 F at 2.67 Å and 4 Au at 3.53 Å", "Rb2": "1 F at 2.91 Å and 6 Au (2 at 3.47, 2 at 3.69 and 2 at 3.76 Å)", "Au": "1 Au at 2.86 Å and 8 Rb at 3.47 to 3.76 Å", "F": "6 Rb (2 at 2.67 and 4 at 2.91 Å) [FRb₆ octahedron]"}, "shortest_distances_of_other_pairs_Å": {"Rb–Rb": 3.94}, "lowest_mixture_of_other_formulas": [{"formula": "Rb5Au4", "space_group": "P2_1/c", "share_of_atoms": 0.818, "formation_energy_eV_per_atom": -0.299, "structure_is_by_analogy": true}, {"formula": "RbF", "space_group": "Fm-3m", "share_of_atoms": 0.182, "formation_energy_eV_per_atom": -2.87, "structure_is_from": "the Materials Project"}], "energy_above_that_mixture_meV_per_atom": 11}, "notes_on_the_results": {"notes": ["The relaxed crystal is itself among the listed phases, one from Alexandria.", "No lower state came from starting with parallel spins.", "Its Fermi level lies about 0.8 eV above a gap of about 1.1 eV, with 2 electrons between them for every 22 atoms."]}, "run_times": {"relaxation_and_ground_state": ["The learned potential PET-MAD, first guess at the structure, which DFT may not use (22 atoms): 14 s on 4 vCPUs (AMD EPYC).", "Our DFT code, r²SCAN single point, 2 runs (22 atoms): 15 s (54 k-points, light settings) and 19 s (3×3×3 k-mesh, spin-polarised) on 4 vCPUs (AMD EPYC).", "Our DFT code, r²SCAN single point, 2 runs (22 atoms, 54 k-points, spin-polarised, light settings): 8 to 9 s each on 16 vCPUs (AMD EPYC).", "Our DFT code, r²SCAN relaxation, 3 runs (22 atoms): from 9 s (108 k-points, 2 steps) to 11 s (54 k-points, 4 steps) on 16 vCPUs (AMD EPYC), summing to 30 s.", "Our DFT code, r²SCAN single point with band energies (22 atoms, 64 k-points, bands at 39 k-points): 13 s on 16 vCPUs (AMD EPYC).", "Our DFT code, r²SCAN single point with density of states (22 atoms, 32 k-points, 256-point k-mesh for the density of states): 11 s on 16 vCPUs (AMD EPYC).", "Our DFT code, r²SCAN+SOC single point with density of states (22 atoms, 32 k-points, 256-point k-mesh for the density of states): 29 s on 16 vCPUs (AMD EPYC).", "Together these used 30 vCPU-minutes."]}}